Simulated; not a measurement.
{"formula": "Sr2Ir4GaSi3", "space_group": "P-4m2", "property": "electric field gradients and quadrupole couplings", "method": {"name": "r²SCAN", "program": "dft", "known_error": "These runs use's own PAW data, which differ from the ground state's."}, "notes": ["The gradients are for atoms at rest. Vzz is the tensor's principal value of largest size. A coupling is the size of eQVzz/h, for the isotope's tabulated quadrupole moment Q (Stone, IAEA, INDC(NDS)-0833, 2021). A site's number counts its element's sites in the structure's order.", "Spin–orbit coupling is left out, which can move the gradients at and beside Ir. In our tests it moved some heavy elements' by next to nothing, and Bi's in Bi₂Se₃ by over half."], "caution": "Some of these results are doubtful; see the notes after them.", "values": {"sites": {"Sr": {"Vzz_1e21_V_per_m2": 2.4, "asymmetry": 0.31, "isotope": "87Sr", "quadrupole_coupling_size_MHz": 17.7, "highest_NQR_line_MHz": 2.93}, "Ir1": {"Vzz_1e21_V_per_m2": 15.3, "asymmetry": 0.0, "Vzz_axis": "along c", "isotope": "191Ir", "quadrupole_coupling_size_MHz": 302, "highest_NQR_line_MHz": 151}, "Ir2": {"Vzz_1e21_V_per_m2": 15.5, "asymmetry": 0.0, "Vzz_axis": "along c", "isotope": "191Ir", "quadrupole_coupling_size_MHz": 306, "highest_NQR_line_MHz": 153}, "Ir3": {"Vzz_1e21_V_per_m2": -17.0, "asymmetry": 0.67, "Vzz_axis": "along c (towards a neighbouring Si)", "isotope": "191Ir", "quadrupole_coupling_size_MHz": 335, "highest_NQR_line_MHz": 179}, "Ga": {"Vzz_1e21_V_per_m2": -1.73, "asymmetry": 0.0, "isotope": "69Ga", "quadrupole_coupling_size_MHz": 7.16, "highest_NQR_line_MHz": 3.58}, "Si1": {"Vzz_1e21_V_per_m2": -2.28, "asymmetry": 0.0}, "Si2": {"Vzz_1e21_V_per_m2": -1.67, "asymmetry": 0.03}}}, "structure": {"cell": {"a": 4.196, "c": 10.122}, "sites": [["Sr", "2g", 0, 0.5, 0.2504], ["Ir", "1a", 0, 0, 0], ["Ir", "1b", 0.5, 0.5, 0], ["Ir", "2g", 0, 0.5, 0.6319], ["Ga", "1c", 0.5, 0.5, 0.5], ["Si", "1d", 0, 0, 0.5], ["Si", "2g", 0, 0.5, 0.8783]], "relaxed_in": "r²SCAN", "starting_structure": "a calculated one from the Alexandria database"}, "ground_state": {"method": "r²SCAN", "program": "dft", "energy_above_hull_meV_per_atom": null, "magnetic_order": "none"}, "notes_on_the_results": {"notes": ["By Löwdin's projections in the DFT code, Ir1's d orbitals hold 8.11 electrons, and dxy + dx²−y² − (dxz + dyz)/2 − dz² is −0.27, with z along the axis of Vzz; Ir2's d orbitals hold 8.11 electrons, and dxy + dx²−y² − (dxz + dyz)/2 − dz² is −0.27, with z along the axis of Vzz; Ir3's d orbitals hold 8.19 electrons, and dxy + dx²−y² − (dxz + dyz)/2 − dz² is +0.07, with z along the axis of Vzz. These counts move charge from anions to cations, so they compare only between sites with like neighbours, and to about 0.03 electron. A positive imbalance makes Vzz more positive, but uneven p orbitals, which aren't counted, often outweigh it.", "The gradient at Ir1, Ir2 and Ir3 is less sure than the known error says.", "At Sr, Ga, Si1 and Si2, a coarser mesh of k-points may change the gradient by up to a quarter, or by 0.04 × 10²¹ V/m² where it is small.", "The remaining notes are on the crystal's structure and ground state.", "We don't give the energy above the hull, which is in doubt."]}, "run_times": {"this_property": ["r²SCAN single point with electric field gradients (10 atoms, 2,250 k-points): 1.7 min on 4 vCPUs (Intel Xeon).", "r²SCAN single point with electric field gradients on a coarser k-mesh as a check (10 atoms, 1,024 k-points): 68 s on 4 vCPUs (Intel Xeon).", "r²SCAN single point (10 atoms, 486 k-points): 35 s on 4 vCPUs (AMD EPYC).", "Together these used 14 vCPU-minutes."]}}